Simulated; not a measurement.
{"formula": "Mg5Zn2Sn", "space_group": "I4/mcm", "property": "orbital make-up of the electronic states", "method": {"name": "r²SCAN, with Löwdin's projections of the states", "program": "our DFT code", "known_error": "In our tests on 61 crystals, our DFT code and VASP agreed within 0.05 eV on a centre and 1 point on a share nine times in ten, but another choice of orbitals often changes a share by 10 to 60% of itself, and typically moves a centre by 0.1 eV, or by 0.3 for an early metal's d and 0.7 for a metal's p."}, "notes": ["Our DFT code projects the states on free atoms' orbitals, made orthogonal by Löwdin's method, and our own script averages over energy, so counts and shares are approximate.", "A shell's centre is the mean energy of the middle 80% of its filled states, over all its element's atoms, and its marks are the means around their 10% and 90% points. Its count includes its share of the bonds, so a formally empty shell has one too.", "In our tests against measurement (in arXiv:1505.05245 and arXiv:2007.11150), r²SCAN put the d states of Zn and Cd 1.6 to 3.2 eV too high.", "Energies are from the Fermi level, and states are counted down to −17 eV. A shell may have gaps between its marks, so its centre is a mean and needn't be a level. Weight in a distant band can pull a mark far out, and the centre too.", "Densities of states are of both spins, and are converged to about 5%, except beside narrow peaks and in dips. Those at the Fermi level are averaged over about 0.1 eV, so beside a steep edge they take in its tail.", "These states are calculated without spin–orbit coupling, which would split Sn 5p."], "caution": "Some of these results are doubtful; see the notes after them.", "values": {"filled_shells": {"Zn 3d": {"electrons_per_atom": 10.0, "centre_eV": -7.68, "lower_mark_eV": -8.0, "upper_mark_eV": -7.4}, "Sn 5s": {"electrons_per_atom": 1.8, "centre_eV": -7.71, "lower_mark_eV": -8.9, "upper_mark_eV": -3.4}, "Sn 5p": {"electrons_per_atom": 4.3, "centre_eV": -2.75, "lower_mark_eV": -4.8, "upper_mark_eV": -0.9}}, "states_at_the_fermi_level_per_eV_per_atom": 0.37, "mean_states_per_eV_per_atom_in_ranges_from_the_fermi_level": {"−1.5 to 0 eV": 0.34, "−0.3 to 0 eV": 0.38, "0 to 0.3 eV": 0.33, "0 to 1.5 eV": 0.38}, "shares_at_the_fermi_level_percent": {"Sn 5p": 11, "Sn 5s": 1, "the rest": 87}, "states_at_the_fermi_level_per_eV_per_atom_of_its_element": {"Zn 3d": 0.005, "Sn 5s": 0.045, "Sn 5p": 0.34}}, "structure": {"cell": {"a": 7.028, "c": 13.538}, "sites": [["Mg", "4c", 0, 0, 0], ["Mg", "16l", 0.1672, 0.6672, 0.1411], ["Zn", "8h", 0.3748, 0.8748, 0], ["Sn", "4a", 0, 0, 0.25]], "relaxed_in": "r²SCAN", "starting_structure": "a calculated one from the Alexandria database"}, "ground_state": {"method": "r²SCAN", "program": "our DFT code", "energy_above_hull_meV_per_atom": 74, "magnetic_order": "none"}, "notes_on_the_results": {"notes": ["Within 1.5 eV of the Fermi level the density of states, per eV and atom and averaged over about 0.1 eV, is highest (0.47) at +0.85 eV. Within 1.5 eV of the Fermi level it is lowest (0.26) at −1.10 eV.", "The rest of the states lies in shells that aren't named, such as most elements' outer s, or in no orbital, as between the atoms. At the Fermi level it is so large that the named shells are a poor description. Most metals' empty p shells aren't projected on, so their neighbours' counts and shares take in part of that weight."]}, "run_times": {"this_property": ["Our DFT code, r²SCAN single point with density of states (16 atoms, 6×6×6 k-mesh, 11×11×11 k-mesh for the density of states): 20 s on 16 vCPUs (AMD EPYC)."]}}